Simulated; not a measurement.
{"formula": "LaCu6", "space_group": "P2_1/c", "property": "electric field gradients and quadrupole couplings", "method": {"name": "r²SCAN", "program": "dft", "known_error": "In our tests on 74 crystals, 83 quadrupole couplings of various elements lay typically 10% from the measured ones, and within 25% four times in five, though small ones can be far off."}, "notes": ["The gradients are for atoms at rest. Vzz is the tensor's principal value of largest size. A coupling is the size of eQVzz/h, for the isotope's tabulated quadrupole moment Q (Stone, IAEA, INDC(NDS)-0833, 2021). A site's number counts its element's sites in the structure's order."], "caution": "Some of these results are doubtful; see the notes after them.", "structure": {"cell": {"a": 5.09, "b": 10.154, "c": 8.086, "beta": 93.63}, "sites": [["La", "4e", 0.2264, 0.063, 0.2366], ["Cu", "4e", -0.0038, 0.1927, 0.57], ["Cu", "4e", 0.2528, 0.7536, 0.1817], ["Cu", "4e", 0.269, 0.1413, 0.8468], ["Cu", "4e", 0.2515, 0.5154, 0.0978], ["Cu", "4e", 0.3065, 0.5986, 0.4395], ["Cu", "4e", 0.4902, 0.1865, 0.5591]], "relaxed_in": "r²SCAN", "starting_structure": "a measured one from the Crystallography Open Database"}, "values": {"sites": {"La": {"Vzz_1e21_V_per_m2": 1.31, "asymmetry": 0.39, "isotope": "139La", "quadrupole_coupling_size_MHz": 6.52, "highest_NQR_line_MHz": 1.37}, "Cu1": {"Vzz_1e21_V_per_m2": -2.58, "asymmetry": 0.9, "Vzz_axis": "at 43° to its shortest bond (to Cu)", "isotope": "63Cu", "quadrupole_coupling_size_MHz": 13.7, "highest_NQR_line_MHz": 7.72}, "Cu2": {"Vzz_1e21_V_per_m2": -2.61, "asymmetry": 0.14, "Vzz_axis": "at 36° to its shortest bond (to Cu)", "isotope": "63Cu", "quadrupole_coupling_size_MHz": 13.9, "highest_NQR_line_MHz": 6.97}, "Cu3": {"Vzz_1e21_V_per_m2": 1.59, "asymmetry": 0.94, "Vzz_axis": "at 51° to its shortest bond (to Cu)", "isotope": "63Cu", "quadrupole_coupling_size_MHz": 8.44, "highest_NQR_line_MHz": 4.8}, "Cu4": {"Vzz_1e21_V_per_m2": -4.69, "asymmetry": 0.43, "Vzz_axis": "at 39° to its shortest bond (to Cu)", "isotope": "63Cu", "quadrupole_coupling_size_MHz": 25.0, "highest_NQR_line_MHz": 12.9}, "Cu5": {"Vzz_1e21_V_per_m2": 4.98, "asymmetry": 0.68, "Vzz_axis": "at 58° to its shortest bond (to Cu)", "isotope": "63Cu", "quadrupole_coupling_size_MHz": 26.5, "highest_NQR_line_MHz": 14.2}, "Cu6": {"Vzz_1e21_V_per_m2": -2.24, "asymmetry": 0.41, "Vzz_axis": "at 41° to its shortest bond (to Cu)", "isotope": "63Cu", "quadrupole_coupling_size_MHz": 11.9, "highest_NQR_line_MHz": 6.13}}}, "ground_state": {"method": "r²SCAN", "program": "dft", "energy_above_hull_meV_per_atom": 11, "magnetic_order": "none"}, "notes_on_the_results": {"notes": ["By Löwdin's projections, Cu2's d orbitals hold 9.78 electrons, and dxy + dx²−y² − (dxz + dyz)/2 − dz² is 0.00, with z along the axis of Vzz; Cu4's d orbitals hold 9.75 electrons, and dxy + dx²−y² − (dxz + dyz)/2 − dz² is −0.01, with z along the axis of Vzz; Cu5's d orbitals hold 9.75 electrons, and dxy + dx²−y² − (dxz + dyz)/2 − dz² is 0.00, with z along the axis of Vzz. These counts move charge from anions to cations, so they compare only between sites with like neighbours, and to about 0.03 electron. A positive imbalance makes Vzz more positive, but uneven p orbitals, which aren't counted, often outweigh it.", "At La, a coarser mesh of k-points may change the gradient by up to a quarter, or by 0.04 × 10²¹ V/m² where it is small.", "Where the asymmetry is near 1, Vzz's sign and axis say little."]}, "run_times": {"this_property": ["r²SCAN single point with electric field gradients, 2 runs (28 atoms): 51 s (144 k-points) and 79 s (240 k-points) on 16 vCPUs (AMD EPYC).", "r²SCAN single point (28 atoms, 216 k-points): 1.9 min on 16 vCPUs (AMD EPYC).", "Together these used 65 vCPU-minutes."]}}